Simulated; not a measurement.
{"formula": "Rb2VTeSe2", "space_group": "C2/m", "property": "orbital make-up of the electronic states", "method": {"name": "r²SCAN+rVV10, with Löwdin's projections of the states", "program": "our DFT code", "known_error": "In our tests on 61 crystals, our DFT code and VASP agreed within 0.05 eV on a centre and 1 point on a share nine times in ten, but another choice of orbitals often changes a share by 10 to 60% of itself, and typically moves a centre by 0.1 eV, or by 0.3 for an early metal's d and 0.7 for a metal's p."}, "notes": ["Our DFT code projects the states on free atoms' orbitals, made orthogonal by Löwdin's method, and our own script averages over energy, so counts and shares are approximate.", "A shell's centre is the mean energy of the middle 80% of its filled states, over all its element's atoms, and its marks are the means around their 10% and 90% points. Its count includes its share of the bonds, so a formally empty shell has one too.", "Energies are from the valence-band top, and states are counted down to −17 eV. A shell may have gaps between its marks, so its centre is a mean and needn't be a level. Weight in a distant band can pull a mark far out, and the centre too.", "The shares of the highest filled and the lowest empty state are means over any states that are degenerate with them. Those within 0.3 eV can differ, since a flatter band nearby can outweigh that state.", "The rest of the states lies in shells that aren't named, such as most elements' outer s, or in no orbital, as between the atoms. Most metals' empty p shells aren't projected on, so their neighbours' counts and shares take in part of that weight.", "These states are calculated without spin–orbit coupling, which would split Rb 4p, Se 4p and Te 5p.", "The remaining notes are on the crystal's structure and ground state.", "Without a U, the gap in r²SCAN+rVV10 of a compound with moments on an open d shell can be several times too narrow.", "r²SCAN+rVV10 can choose the wrong magnetic order, or give one to a crystal that really has none."], "values": {"filled_shells": {"Rb 4p": {"electrons_per_atom": 6.0, "centre_eV": -11.15, "lower_mark_eV": -11.3, "upper_mark_eV": -10.9}, "V 3d": {"electrons_per_atom": 3.8, "centre_eV": -2.01, "lower_mark_eV": -4.2, "upper_mark_eV": -0.1}, "Te 5s": {"electrons_per_atom": 1.8, "centre_eV": -10.08, "lower_mark_eV": -10.9, "upper_mark_eV": -9.7}, "Te 5p": {"electrons_per_atom": 4.8, "centre_eV": -1.56, "lower_mark_eV": -2.6, "upper_mark_eV": -0.8}, "Se 4p": {"electrons_per_atom": 4.8, "centre_eV": -2.49, "lower_mark_eV": -3.7, "upper_mark_eV": -1.1}}, "shares_within_0.3_eV_of_the_valence_band_top_percent": {"V 3d": 79, "Se 4p": 10, "Te 5p": 5, "the rest": 6}, "shares_within_0.3_eV_of_the_conduction_band_bottom_percent": {"V 3d": 71, "Se 4p": 12, "Te 5p": 12, "the rest": 5}, "shares_of_the_highest_filled_state_percent": {"V 3d": 79, "Se 4p": 10, "Te 5p": 5, "the rest": 6}, "shares_of_the_lowest_empty_state_percent": {"V 3d": 73, "Te 5p": 11, "Se 4p": 9, "the rest": 6}}, "structure": {"cell": {"a": 13.931, "b": 7.301, "c": 10.175, "beta": 125.41}, "sites": [["Rb", "4i", 0.0784, 0, 0.3589], ["Rb", "4i", 0.2786, 0, 0.1627], ["V", "4i", 0.3944, 0, 0.8387], ["Te", "4i", 0.3982, 0, 0.5958], ["Se", "4g", 0, 0.2424, 0], ["Se", "4i", 0.2087, 0, 0.7752]], "relaxed_in": "r²SCAN+rVV10", "starting_structure": "a calculated one from the Open Quantum Materials Database"}, "ground_state": {"method": "r²SCAN+rVV10", "program": "our DFT code", "energy_above_hull_meV_per_atom": 27, "magnetic_order": "antiferromagnetic"}, "notes_on_the_results": {"notes": ["The highest energy at which Rb 4p holds most of the states is −10.90 eV, and the next band begins 0.70 eV above that.", "The remaining notes are on the crystal's structure and ground state.", "The crystal's relaxation began in space group P-1 with 12 atoms in the primitive cell, and ended within 0.03 Å of the higher symmetry of space group C2/m."]}, "run_times": {"this_property": ["Our DFT code, r²SCAN+rVV10 single point with density of states (24 atoms, 48 k-points, 245-point k-mesh for the density of states, spin-polarised): 8.8 min on 16 vCPUs (AMD EPYC)."]}}